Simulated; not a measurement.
{"formula": "SrLaFeRuO6", "space_group": "Pc", "property": "relaxed structure and formation energy", "method": {"name": "r²SCAN+U (U = 2.5 eV on Fe)", "program": "dft", "known_error": "On oxides and halides with a U in our tests, it missed measured formation enthalpies by 0.03 eV per atom and volumes by 1% on average. Its competing phases and elements may have used any of our builds. Put on one zero, their energies agreed within 0.13 meV per atom in nine of ten, but about one magnetic run in fifty ended in another state."}, "notes": ["A learned potential took the relaxation's first steps, and DFT finished it. No distortion of lower symmetry was looked for, except any that an order of spins or orbitals brings, so the crystal may be unstable against one.", "The hull is built from a list of measured and predicted phases of these elements, in the same method. Most of those were relaxed by a learned potential and then loosely by DFT, which in a few left the potential's cell as it was.", "The energies of the metals with a U, and of O₂, F₂ and Cl₂, each have a shift that is fitted to measured formation enthalpies.", "A label such as O1 counts that element's sites, in the structure's order.", "Our list of phases has no other structure of this formula, so none was compared.", "The relaxed crystal is itself among the listed phases, one from the Materials Project.", "Its gap is called direct or indirect in the zone of the magnetic cell, which is twice as large as the crystal's primitive cell and folds its bands.", "The calculation leaves out spin–orbit coupling, which is strong on Ru, and can change or remove the moments, and with them the order and any gap.", "r²SCAN+U can choose the wrong magnetic order, or give one to a crystal that really has none."], "caution": "Some of these results are doubtful; see the notes after them.", "structure": {"cell": {"a": 5.558, "b": 5.549, "c": 9.713, "beta": 125.36}, "sites": [["Sr", "2a", 0, 0.2252, 0], ["La", "2a", 0.4952, 0.2844, 0.5031], ["Fe", "2a", 0.7474, 0.244, 0.2502], ["Ru", "2a", 0.2458, 0.2495, 0.7506], ["O", "2a", 0.001, 0.4752, 0.7826], ["O", "2a", 0.0768, 0.0311, 0.2863], ["O", "2a", 0.4352, 0.477, 0.2214], ["O", "2a", 0.4986, 0.0376, 0.7125], ["O", "2a", 0.5541, 0.262, 1.002], ["O", "2a", 0.927, 0.2425, 0.4993]], "relaxed_in": "r²SCAN+U (U = 2.5 eV on Fe)", "before_relaxation": {"source": "a calculated one from the Materials Project", "space_group": "Pc", "cell": {"a": 5.635, "b": 5.639, "c": 9.716, "beta": 125.32}, "sites": [["Sr", "2a", 0, 0.2242, 0], ["La", "2a", 0.4842, 0.2846, 0.4997], ["Fe", "2a", 0.7442, 0.2473, 0.2496], ["Ru", "2a", 0.2444, 0.2489, 0.7494], ["O", "2a", 0.0127, 0.4782, 0.7876], ["O", "2a", 0.0696, 0.0306, 0.2918], ["O", "2a", 0.4336, 0.4801, 0.2101], ["O", "2a", 0.4823, 0.0318, 0.7077], ["O", "2a", 0.5598, 0.265, 0.9986], ["O", "2a", 0.912, 0.2411, 0.4999]]}}, "values": {"formation_energy_eV_per_atom": -2.487, "energy_above_hull_meV_per_atom": 8, "band_gap_eV": 0.34, "gap_is_direct": false, "least_direct_gap_eV": 0.44, "density_g_per_cm3": 6.52, "volume_Å3_per_atom": 12.22, "magnetic_order": "antiferromagnetic", "kind_of_order_is_decided_in_this_method": true, "net_moment_μB_per_formula_unit": 0.0, "dimensions_of_bonding": 3, "is_polar": true, "nearest_neighbours_Å": {"Ru–O": 1.95, "Fe–O": 1.98, "La–O": 2.43, "Sr–O": 2.5}, "neighbours": {"Sr": "10 O at 2.50 to 3.08 Å [2 more O at 3.17 to 3.21 Å]", "La": "9 O at 2.43 to 3.05 Å [1 more O at 3.15 Å]", "Fe": "6 O at 1.98 to 2.05 Å [FeO₆ octahedron]", "Ru": "6 O at 1.95 to 2.02 Å [RuO₆ octahedron, angles 86 to 93°]", "O1 and O3": "1 Fe at 2.00 to 2.05 Å, 1 Ru at 1.96 to 2.00 Å (Fe–O–Ru 161 to 162°), 1 Sr at 2.53 Å and 2 La at 2.67 to 2.77 Å", "O2 and O4": "1 Ru at 1.95 to 2.02 Å, 1 Fe at 1.98 to 2.03 Å (Ru–O–Fe 156°), 1 La at 2.44 to 2.48 Å and 2 Sr at 2.73 to 2.77 Å", "O5": "1 Fe at 1.99 Å, 1 Ru at 2.02 Å (Fe–O–Ru 162°), 2 Sr at 2.50 and 3.08 Å and 2 La at 2.54 and 3.05 Å", "O6": "1 Fe at 2.01 Å, 1 Ru at 2.02 Å (Fe–O–Ru 158°), 1 La at 2.43 Å and 2 Sr at 2.63 and 2.98 Å"}, "shortest_distances_of_other_pairs_Å": {"La–Fe": 3.27, "La–Ru": 3.27, "Sr–Fe": 3.27, "Sr–Ru": 3.3, "Sr–La": 3.86, "Fe–Ru": 3.89}, "lowest_mixture_of_other_formulas": [{"formula": "LaFeO3", "space_group": "Pnma", "share_of_atoms": 0.5, "formation_energy_eV_per_atom": -2.848, "structure_is_from": "the Materials Project"}, {"formula": "SrRuO3", "space_group": "Pnma", "share_of_atoms": 0.5, "formation_energy_eV_per_atom": -2.141, "structure_is_from": "the Materials Project"}], "energy_above_that_mixture_meV_per_atom": 8}, "notes_on_the_results": {"notes": ["Through its 10 O, Sr shares faces with 2 La, 2 Fe and 2 Ru, edges with 4 La, 2 Fe and 2 Ru, and corners with 8 Sr. Through its 9 O, La shares faces with 2 Sr, 1 Fe and 1 Ru, edges with 4 Sr, 3 Fe and 3 Ru, and corners with 6 La. Through its 6 O, Fe shares faces with 2 Sr and 1 La, edges with 2 Sr and 3 La, and corners with 6 Ru. Through its 6 O, Ru shares faces with 2 Sr and 1 La, edges with 2 Sr and 3 La, and corners with 6 Fe.", "The formation energy is relative to fcc Sr (ferromagnetic in r²SCAN, unlike the real metal; the moments lower that metal by about 8 meV per Sr atom), double hcp La, Fe's fitted energy, hcp Ru and O₂'s fitted energy.", "Against the structure on which the magnetic orders were first compared, the lowest one's relaxation shifts atoms by up to 0.05 Å.", "Occupations of the d shells' natural orbitals, out of 1 for each spin, with U = 2.5 eV on Fe: Fe, majority 1.00 × 3, 0.98 × 2 and minority 0.24, 0.23, 0.16, 0.14, 0.10.", "The electrons with a U may settle in several states, and this is the lowest that a search found in this cell.", "The crystal has moments on Ru, which has no U, and in our tests on such compounds the gap in r²SCAN+U was typically a third of HSE06's."]}, "run_times": {"relaxation_and_ground_state": ["The learned potential PET-OMat, first guess at the structure, which DFT may not use (20 atoms): 12 s on 4 vCPUs (AMD EPYC).", "r²SCAN+U single point, 3 runs (20 atoms, 36 k-points, spin-polarised): 30 to 43 s each on 4 vCPUs (AMD EPYC), summing to 1.8 min.", "r²SCAN+U single point, 33 runs: from 14 s (20 atoms, 120 k-points, light settings) to 3.0 min (80 atoms, 40 k-points, spin-polarised, light settings) on 16 vCPUs (AMD EPYC), summing to 26 min.", "r²SCAN+U search for the lowest filling of the orbitals, 2 runs (spin-polarised, light settings): 48 s (20 atoms, 12 k-points) and 76 s (40 atoms, 6 k-points) on 4 vCPUs (AMD EPYC).", "r²SCAN+U relaxation, 9 runs (spin-polarised): from 69 s (20 atoms, 150 k-points, 6 steps) to 4.0 min (40 atoms, 48 k-points, 11 steps) on 16 vCPUs (AMD EPYC), summing to 20 min.", "r²SCAN+U single point with band energies, 2 runs (40 atoms, 80 k-points, spin-polarised): 81 s (bands at 21 k-points) and 2.7 min (bands at 98 k-points) on 16 vCPUs (AMD EPYC).", "Together these used 14 vCPU-hours."]}}